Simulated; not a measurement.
{"formula": "YSc2MgPd4", "space_group": "R-3m", "property": "orbital make-up of the electronic states", "method": {"name": "r²SCAN, with Löwdin's projections of the states", "program": "our DFT code", "known_error": "In our tests on 61 crystals, our DFT code and VASP agreed within 0.05 eV on a centre and 1 point on a share nine times in ten, but another choice of orbitals often changes a share by 10 to 60% of itself, and typically moves a centre by 0.1 eV, or by 0.3 for an early metal's d and 0.7 for a metal's p."}, "notes": ["Our DFT code projects the states on free atoms' orbitals, made orthogonal by Löwdin's method, and our own script averages over energy, so counts and shares are approximate.", "A shell's centre is the mean energy of the middle 80% of its filled states, over all its element's atoms, and its marks are the means around their 10% and 90% points. Its count includes its share of the bonds, so a formally empty shell has one too.", "Energies are from the Fermi level, and states are counted down to −12 eV, or −17 for Y 4d and Sc 3d. A shell may have gaps between its marks, so its centre is a mean and needn't be a level. Weight in a distant band can pull a mark far out, and the centre too.", "Densities of states are of both spins, and are converged to about 5%, except beside narrow peaks and in dips. Those at the Fermi level are averaged over about 0.1 eV, so beside a steep edge they take in its tail.", "The rest of the states lies in shells that aren't named, such as most elements' outer s, or in no orbital, as between the atoms. Most metals' empty p shells aren't projected on, so their neighbours' counts and shares take in part of that weight.", "The d shells of Y and Sc are wide enough to take in part of the neighbours' states, so their weight in the filled states and at the Fermi level can be too high."], "structure": {"cell": {"a": 4.682, "c": 23.155}, "sites": [["Y", "3a", 0, 0, 0], ["Sc", "6c", 0, 0, 0.2436], ["Mg", "3b", 0, 0, 0.5], ["Pd", "6c", 0, 0, 0.1249], ["Pd", "6c", 0, 0, 0.3803]], "relaxed_in": "r²SCAN", "starting_structure": "a calculated one from the Alexandria database"}, "values": {"filled_shells": {"Y 4d": {"electrons_per_atom": 2.1, "centre_eV": -2.68, "lower_mark_eV": -4.5, "upper_mark_eV": -0.3}, "Sc 3d": {"electrons_per_atom": 1.7, "centre_eV": -2.34, "lower_mark_eV": -4.4, "upper_mark_eV": -0.2}, "Pd 4d": {"electrons_per_atom": 9.4, "centre_eV": -3.51, "lower_mark_eV": -4.4, "upper_mark_eV": -2.5}}, "states_at_the_fermi_level_per_eV_per_atom": 0.59, "mean_states_per_eV_per_atom_in_ranges_from_the_fermi_level": {"−1.5 to 0 eV": 0.44, "−0.3 to 0 eV": 0.56, "0 to 0.3 eV": 0.59, "0 to 1.5 eV": 0.76}, "shares_at_the_fermi_level_percent": {"Sc 3d": 36, "Y 4d": 16, "Pd 4d": 15, "the rest": 33}, "states_at_the_fermi_level_per_eV_per_atom_of_its_element": {"Y 4d": 0.77, "Sc 3d": 0.84, "Pd 4d": 0.18}}, "ground_state": {"method": "r²SCAN", "program": "our DFT code", "energy_above_hull_meV_per_atom": 37, "magnetic_order": "none"}, "notes_on_the_results": {"notes": ["Within 1.5 eV of the Fermi level the density of states, per eV and atom and averaged over about 0.1 eV, is highest (1.07) at +1.25 eV. Within 1.5 eV of the Fermi level it is lowest (0.26) at the lower end of that range."]}, "run_times": {"this_property": ["Our DFT code, r²SCAN single point with density of states (8 atoms, 9×9×9 k-mesh, 17×17×17 k-mesh for the density of states): 19 s on 16 vCPUs (AMD EPYC)."]}}